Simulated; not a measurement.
{"formula": "Cs2KPuCl6", "space_group": "P2_1/c", "property": "magnetic ground state among collinear orders", "method": {"name": "r²SCAN+U (U = 1 eV on Pu)", "program": "dft", "known_error": "Our tests don't give its error for the magnetic order of a compound of Np or Pu, and it can choose the wrong order, or give one to a crystal that really has none."}, "notes": ["The moments are spins alone, and a site's is that within a sphere whose radius is about 0.4 of its atom's shortest bond.", "The values with spin–orbit coupling rest on a further run, with no atom moved and the spins started along c. All the others leave it out. A small change in an actinide's spin doesn't show that the coupling matters little.", "The moments on plutonium are the spins alone, without the orbital moment, which opposes the spin and is usually as large or larger. The real moments on plutonium, and their order, may be quite different, or they may vanish. With five 5f electrons plutonium's real moment is about 1 μB at most, and with six it is zero, so a larger spin here doesn't mean a larger real moment.", "With spin–orbit coupling a gap in r²SCAN+U is usually too narrow, so it needn't be nearer the real one than the gap without."], "caution": "Some of these results are doubtful; see the notes after them.", "values": {"magnetic_order": "ferromagnetic", "kind_of_order_is_decided_in_this_method": false, "net_moment_μB_per_formula_unit": 5.0, "magnetisation_T": 0.16, "site_moments_μB": {"Pu": 4.71}, "with_spin_orbit": {"sizes_of_spin_moments_μB": {"Pu": 4.55}, "net_spin_moment_μB_per_formula_unit": 4.85}, "without_it_on_the_same_k_points": {"sizes_of_spin_moments_μB": {"Pu": 4.71}, "net_spin_moment_μB_per_formula_unit": 5.0}}, "structure": {"cell": {"a": 7.838, "b": 8.123, "c": 13.797, "beta": 124.67}, "sites": [["Cs", "4e", 0.2655, 0.0536, 0.7504], ["K", "2a", 0, 0, 0], ["Pu", "2d", 0.5, 0, 0.5], ["Cl", "4e", 0.1931, 0.0177, 0.2636], ["Cl", "4e", 0.2557, 0.6901, 0.0368], ["Cl", "4e", 0.3502, 0.2226, 0.0381]], "relaxed_in": "r²SCAN+U (U = 1 eV on Pu)", "starting_structure": "a calculated one from the Alexandria database"}, "ground_state": {"method": "r²SCAN+U", "program": "dft", "energy_above_hull_meV_per_atom": 0}, "notes_on_the_results": {"notes": ["The magnetic order is undecided, since the lowest states are too close to rank with confidence. One of them has opposed spins and no net moment, and the values are for another. The spins lie 7.8 Å or more apart and hardly couple, so they would be paramagnetic at all but the lowest temperatures.", "This is the lowest state found from six collinear starts. An order that turns over less often, as with two layers up and two down, or unevenly, as with one spin in four, lies closer to parallel spins, at 0.0 meV per Pu with the full k-points, but isn't counted as the best other state.", "The electrons with a U may settle in several states, and this is the lowest that a search found in this cell."]}}